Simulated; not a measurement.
{"formula": "Hf3N4", "space_group": "Fd-3m", "property": "band gap", "method": {"name": "HSE06, without phonons or spin–orbit coupling, but for the values that name the coupling", "program": "dft", "known_error": "In our tests on 150 semiconductors to which it gave 1 to 4 eV, HSE06 missed the measured gap by 0.3 eV on average, and was up to about 1 eV too narrow in ionic ones."}, "notes": ["The change that spin–orbit coupling makes to the gap is from HSE06 made self-consistent with it."], "caution": "The crystal's structure or ground state is in some doubt; see the notes after the results.", "values": {"band_gap_eV": 1.93, "gap_type": "indirect", "valence_top_at": "X", "conduction_bottom_at": "Γ", "least_direct_gap_eV": 2.09, "least_direct_gap_at": "Γ", "band_gap_with_spin_orbit_eV": 1.94, "least_direct_gap_with_spin_orbit_eV": 2.07}, "measured": ["Measured on Hf3N4 (I-43d): band gap 2.05 eV (soft X-ray absorption and emission spectroscopy).", "Measured on Hf3N4 (cubic Th3P4 type, I-43d): band gap 1.8 eV (nearly direct; spectroscopy combined with theory, soft X-ray spectroscopy).", "Measured on Hf3N4 (cubic (c-Hf3N4), I-43d): band gap 1.8 eV.", "Measured on Hf3N4 (I-43d): band gap 1.8 eV (at an unstated temperature, by x-ray absorption and emission)."], "structure": {"origin_choice": 2, "cell": {"a": 9.042}, "sites": [["Hf", "8a", 0.125, 0.125, 0.125], ["Hf", "16d", 0.5, 0.5, 0.5], ["N", "32e", 0.2577, 0.2577, 0.2577]], "relaxed_in": "r²SCAN", "starting_structure": "a calculated one from the Alexandria database"}, "ground_state": {"method": "r²SCAN", "program": "dft", "energy_above_hull_meV_per_atom": 17, "band_gap_eV": 1.29, "band_gap_with_spin_orbit_eV": 1.3, "magnetic_order": "none"}, "notes_on_the_results": {"notes": ["The remaining notes are on the crystal's structure and ground state.", "The crystal lies 17 meV per atom above another structure of this formula, one from OQMD in space group C2/m."]}, "run_times": {"this_property": ["HSE06 single point with band energies, 2 runs (14 atoms): 14 s (3×3×3 k-mesh, bands at 1 k-point) and 36 s (5×5×5 k-mesh, bands at 3 k-points) on 16 vCPUs (AMD EPYC).", "HSE06+SOC single point with band energies (14 atoms, 3×3×3 k-mesh, bands at 1 k-point): 66 s on 32 vCPUs (AMD EPYC).", "Together these used 49 vCPU-minutes."]}}